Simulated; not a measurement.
{"formula": "Li4Bi2O5", "space_group": "P-1", "property": "electric field gradients and quadrupole couplings", "method": {"name": "r²SCAN", "program": "dft", "known_error": "In our tests on 74 crystals, 83 quadrupole couplings of various elements lay typically 10% from the measured ones, and within 25% four times in five, though small ones can be far off."}, "notes": ["The gradients are for atoms at rest. Vzz is the tensor's principal value of largest size. A coupling is the size of eQVzz/h, for the isotope's tabulated quadrupole moment Q (Stone, IAEA, INDC(NDS)-0833, 2021, and for Bi arXiv:2503.19488). A site's number counts its element's sites in the structure's order. The gradients are calculated with harder PAW data than usual, which can change the gradients at elements other than Bi by about a tenth.", "Spin–orbit coupling is left out, which can move the gradients at and beside Bi. In our tests it moved some heavy elements' by next to nothing, and Bi's in Bi₂Se₃ by over half."], "caution": "Some of these results are doubtful; see the notes after them.", "values": {"sites": {"Li1": {"Vzz_1e21_V_per_m2": -0.139, "asymmetry": 0.74, "isotope": "7Li", "quadrupole_coupling_size_MHz": 0.135, "highest_NQR_line_MHz": 0.073}, "Li2": {"Vzz_1e21_V_per_m2": 0.29, "asymmetry": 0.18, "isotope": "7Li", "quadrupole_coupling_size_MHz": 0.278, "highest_NQR_line_MHz": 0.14}, "Li3": {"Vzz_1e21_V_per_m2": -0.082, "asymmetry": 0.96, "isotope": "7Li", "quadrupole_coupling_size_MHz": 0.08, "highest_NQR_line_MHz": 0.046}, "Li4": {"Vzz_1e21_V_per_m2": 0.21, "asymmetry": 0.66, "isotope": "7Li", "quadrupole_coupling_size_MHz": 0.201, "highest_NQR_line_MHz": 0.107}, "Bi1": {"Vzz_1e21_V_per_m2": -45.9, "asymmetry": 0.23, "Vzz_axis": "at 50° to its shortest bond (to O)", "isotope": "209Bi", "quadrupole_coupling_size_MHz": 469, "highest_NQR_line_MHz": 77.8}, "Bi2": {"Vzz_1e21_V_per_m2": -58.4, "asymmetry": 0.86, "Vzz_axis": "at 35° to its shortest bond (to O)", "isotope": "209Bi", "quadrupole_coupling_size_MHz": 596, "highest_NQR_line_MHz": 93.2}, "O1": {"Vzz_1e21_V_per_m2": 7.05, "asymmetry": 0.12, "isotope": "17O", "quadrupole_coupling_size_MHz": 4.36, "highest_NQR_line_MHz": 1.3}, "O2": {"Vzz_1e21_V_per_m2": 6.25, "asymmetry": 0.25, "isotope": "17O", "quadrupole_coupling_size_MHz": 3.87, "highest_NQR_line_MHz": 1.15}, "O3": {"Vzz_1e21_V_per_m2": 8.8, "asymmetry": 0.2, "isotope": "17O", "quadrupole_coupling_size_MHz": 5.45, "highest_NQR_line_MHz": 1.62}, "O4": {"Vzz_1e21_V_per_m2": 8.78, "asymmetry": 0.07, "isotope": "17O", "quadrupole_coupling_size_MHz": 5.44, "highest_NQR_line_MHz": 1.63}, "O5": {"Vzz_1e21_V_per_m2": 6.96, "asymmetry": 0.73, "isotope": "17O", "quadrupole_coupling_size_MHz": 4.31, "highest_NQR_line_MHz": 1.19}}}, "structure": {"cell": {"a": 5.513, "b": 7.564, "c": 7.704, "alpha": 89.79, "beta": 70.53, "gamma": 70.8}, "sites": [["Li", "2i", 0.1257, 0.171, 0.1703], ["Li", "2i", 0.134, 0.8192, 0.4676], ["Li", "2i", 0.1608, 0.4967, 0.8498], ["Li", "2i", 0.2718, 0.752, 0.0863], ["Bi", "2i", 0.3255, 0.0845, 0.7496], ["Bi", "2i", 0.3472, 0.3853, 0.3804], ["O", "2i", 0.0267, 0.0104, 0.6888], ["O", "2i", 0.033, 0.6069, 0.6361], ["O", "2i", 0.0369, 0.2855, 0.9633], ["O", "2i", 0.4298, 0.6065, 0.2525], ["O", "2i", 0.4797, 0.8451, 0.8764]], "relaxed_in": "r²SCAN", "starting_structure": "a calculated one from the Alexandria database"}, "ground_state": {"method": "r²SCAN", "program": "dft", "energy_above_hull_meV_per_atom": 29, "magnetic_order": "none"}, "notes_on_the_results": {"notes": ["By Löwdin's projections, Bi1's p orbital along the axis of Vzz holds 0.80 electrons, and the two across it 0.59 each on average; Bi2's p orbital along the axis of Vzz holds 0.76 electrons, and the two across it 0.58 each on average. These counts move charge from anions to cations, so they compare only between sites with like neighbours, and to about 0.03 electron. In our tests such counts followed large changes of a gradient, but not always those of about 10%.", "Where the asymmetry is near 1, Vzz's sign and axis say little.", "The remaining notes are on the crystal's structure and ground state.", "Without spin–orbit coupling, a wide gap in r²SCAN of an oxide of Bi is typically within about 10% of the measured edge of absorption."]}, "run_times": {"this_property": ["r²SCAN single point with electric field gradients (22 atoms, 144 k-points, 800 eV cutoff): 63 s on 16 vCPUs (Intel Xeon).", "r²SCAN single point (22 atoms, 144 k-points): 26 s on 16 vCPUs (Intel Xeon).", "Together these used 24 vCPU-minutes."]}}